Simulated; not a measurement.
{"formula": "Cd5GeCl12", "space_group": "C2/m", "property": "effective masses", "method": {"name": "r²SCAN+rVV10 without spin–orbit coupling or phonons, as the bare bands' conductivity masses, averaged over each edge's carriers at 300 K", "program": "The DFT code and BoltzTraP2 26.3.1", "known_error": "We have no test on bands as narrow as its holes', whose masses depend strongly on the functional, and whose real carriers often hop as small polarons, while in our tests the electrons' masses of 12 semiconductors were 8% off HSE06's."}, "notes": ["The layers lie in the ab plane.", "A carrier's mass is the harmonic mean over directions.", "The distance to the next band is the least at one k-point, among the states within 0.1 eV of the edge.", "The calculated cell is nearly 3 copies of a smaller one. That folds the bands, so the next band can be the same one, brought from another wavevector.", "The remaining notes are on the crystal's structure and ground state.", "The gap of a halide in r²SCAN+rVV10 is typically 25 to 35% too narrow, by our tests."], "structure": {"cell": {"a": 6.653, "b": 11.524, "c": 11.854, "beta": 100.78}, "sites": [["Cd", "2a", 0, 0, 0], ["Cd", "4g", 0, 0.3334, 0], ["Cd", "4h", 0, 0.1667, 0.5], ["Ge", "2d", 0, 0.5, 0.5], ["Cl", "4i", 0.2034, 0, 0.6247], ["Cl", "4i", 0.3745, 0, 0.1231], ["Cl", "8j", 0.1258, 0.1666, 0.8772], ["Cl", "8j", 0.2106, 0.3309, 0.6247]], "relaxed_in": "r²SCAN+rVV10", "starting_structure": "a calculated one from the Alexandria database"}, "values": {"electron_mass_mₑ": 0.56, "electron_masses_by_direction_mₑ": {"along a": 0.49, "along b": 0.49, "normal to the ab plane": 0.8}, "electron_mass_within_layers_mₑ": 0.49, "electron_density_of_states_mass_mₑ": 0.56, "effective_density_of_conduction_states_at_300_K_per_cm3": 1e+19, "distance_to_the_next_conduction_band_eV": 0.61, "hole_mass_mₑ": 6.6, "hole_masses_by_direction_mₑ": {"at 19° from a": 5.2, "along b": 5.7, "at 19° from the normal to the ab plane": 12}, "hole_mass_within_layers_mₑ": 5.6, "hole_density_of_states_mass_mₑ": 8.4, "effective_density_of_valence_states_at_300_K_per_cm3": 6.1e+20, "distance_to_the_next_valence_band_eV": 1.04}, "ground_state": {"method": "r²SCAN+rVV10", "program": "dft", "energy_above_hull_meV_per_atom": 18, "magnetic_order": "none"}, "run_times": {"this_property": ["r²SCAN+rVV10 single point with band energies, 5 runs (18 atoms, 24 k-points): from 20 s (bands at 42 k-points) to 83 s (bands at 320 k-points) on 16 vCPUs (Intel Xeon), summing to 3.7 min.", "r²SCAN+rVV10 single point with band energies (18 atoms, 24 k-points, bands at 1 k-point): 19 s on 4 vCPUs (Intel Xeon).", "BoltzTraP2, band interpolation and Boltzmann transport (18 atoms, 2 bands, 476 irreducible k-points): 3 s on 4 vCPUs (Intel Xeon).", "Together these used 61 vCPU-minutes."]}}